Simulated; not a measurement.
{"formula": "V3GaN", "space_group": "Cmcm", "property": "surface energy and work function", "of": {"face": "(0 1 0)", "termination": "Ga, with 2 V at 1.35 Å beneath it as cut"}, "method": {"name": "r²SCAN on a slab", "program": "dft", "known_error": "In our r²SCAN tests on four faces of Fe and Ni, work functions were 0.25 to 1.0 eV too low, and Fe's mean surface energy matched measurement; other magnets' are untested."}, "notes": ["The slab was started in the crystal's magnetic order, and no other was tried at the face.", "The surface stress is rough: in our test on one face of a metal, it went from 0.8 to 1.9 N/m with the mesh and the thickness.", "The moments are sizes, for each element's outermost atoms, however deep those lie. Each is within a sphere whose radius is about 0.4 of its atom's shortest bond, so a change in that bond at the face changes the value by that alone.", "The cut isn't flat, but goes round some atoms.", "The cut breaks 34.4 V–Ga (2.59 to 2.60 Å) and 17.2 V–V (3.01 Å) bonds per nm², for the two new faces together.", "The slab is bare and stoichiometric. A learned potential (PET-OMat) chose its cut and starting positions, from which r²SCAN relaxed it. A reconstruction may have been missed, and no other thickness was tried."], "caution": "Some of these results are doubtful; see the notes after them.", "structure": {"cell": {"a": 2.972, "b": 10.167, "c": 7.836}, "sites": [["V", "4c", 0, 0.0326, 0.25], ["V", "8f", 0, 0.3737, 0.0464], ["Ga", "4c", 0, 0.741, 0.25], ["N", "4a", 0, 0, 0]], "relaxed_in": "r²SCAN", "starting_structure": "a calculated one from the Materials Project", "slab": {"atoms": 30, "thickness_A": 15.3, "surface_cell": {"a": 2.97, "b": 7.84, "gamma": 90.0}}}, "values": {"surface_energy_J_per_m2": 2.33, "work_function_eV": 4.59, "tensile_surface_stress_averaged_over_directions_N_per_m": 2.1, "outer_atoms_move_out_from_slab_middle_A": {"Ga": -0.01}, "moment_within_spheres_of_topmost_atoms_μB": {"V": 0.53}, "their_moment_within_spheres_in_the_crystal_μB": {"V": 0.51}}, "ground_state": {"method": "r²SCAN", "program": "dft", "energy_above_hull_meV_per_atom": 4, "magnetic_order": "antiferromagnetic", "kind_of_order_is_decided_in_this_method": false}, "notes_on_the_results": {"notes": ["Those differ slightly, which adds to the error of any difference between the runs, and can by itself fail a check.", "The remaining notes are on the crystal's structure and ground state.", "The magnetic order is undecided, since the lowest states are too close to rank with confidence. DFT often gives a metal weak moments that the real one lacks, so this one's may not be real."]}, "run_times": {"this_property": ["The learned potential PET-OMat, first guess at the structure, which DFT may not use (10 atoms): 13 s on 4 vCPUs (Intel Xeon).", "The learned potential PET-OMat, screening and relaxations of candidate slabs, 3 runs (at most 96 atoms): from 47 s (1 face) to 3.7 min (14 faces) on 16 vCPUs (AMD EPYC), summing to 5.8 min.", "r²SCAN relaxation in a fixed cell, 2 runs (spin-polarised, cell with vacuum): 89 s (30 atoms, 65 k-points, 5 steps) and 3.8 min (50 atoms, 30 k-points, 6 steps) on 16 vCPUs (AMD EPYC).", "r²SCAN single point, 6 runs (spin-polarised): from 99 s (10 atoms, 1,881 k-points) to 2.9 min (20 atoms, 209 k-points, cell with vacuum) on 16 vCPUs, summing to 13 min.", "r²SCAN relaxation in a fixed cell, with its SCF unconverged (20 atoms, 91 k-points, spin-polarised, cell with vacuum): 14 min on 16 vCPUs (Intel Xeon).", "r²SCAN relaxation in a fixed cell (20 atoms, 91 k-points, spin-polarised, cell with vacuum, 4 steps): 14 min on 32 vCPUs (AMD EPYC).", "Together these used 18 vCPU-hours.", "These runs were for 3 cuts of its faces together."]}}